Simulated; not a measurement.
{"formula": "SrPdAl9", "space_group": "P6_3/mmc", "property": "electric field gradients and quadrupole couplings", "method": {"name": "r²SCAN", "program": "our DFT code", "known_error": "In our tests on 74 crystals, 83 quadrupole couplings of various elements lay typically 10% from the measured ones, and within 25% four times in five, though small ones can be far off."}, "notes": ["The gradients are for atoms at rest. Vzz is the tensor's principal value of largest size. A coupling is the size of eQVzz/h, for the isotope's tabulated quadrupole moment Q (Stone, IAEA, INDC(NDS)-0833, 2021). A site's number counts its element's sites in the structure's order.", "The gradient at Pd is what is left of large parts that cancel. In our repeats of gradients over 0.3 × 10²¹ V/m² that passed our other checks, our DFT code's and VASP's sizes differed by over a quarter at 3 of 36 sites of Pd and 12 of 55 of Pt."], "caution": "Some of these results are doubtful; see the notes after them.", "structure": {"cell": {"a": 7.617, "c": 8.204}, "sites": [["Sr", "2b", 0, 0, 0.25], ["Pd", "2c", "1/3", "2/3", 0.25], ["Al", "6h", 0.528, 0.056, 0.25], ["Al", "12k", 0.2085, 0.417, 0.0085]], "relaxed_in": "r²SCAN", "starting_structure": "a guess, made by putting other elements into a known structure and scaling its cell"}, "values": {"sites": {"Sr": {"Vzz_1e21_V_per_m2": -1.72, "asymmetry": 0.0, "isotope": "87Sr", "quadrupole_coupling_size_MHz": 12.7, "highest_NQR_line_MHz": 2.12}, "Pd": {"Vzz_1e21_V_per_m2": -1.13, "asymmetry": 0.0, "isotope": "105Pd", "quadrupole_coupling_size_MHz": 18.1, "highest_NQR_line_MHz": 5.42}, "Al1": {"Vzz_1e21_V_per_m2": 1.86, "asymmetry": 0.39, "Vzz_axis": "at right angles to c", "isotope": "27Al", "quadrupole_coupling_size_MHz": 6.59, "highest_NQR_line_MHz": 1.92}, "Al2": {"Vzz_1e21_V_per_m2": 0.78, "asymmetry": 0.74, "Vzz_axis": "at 85° to its shortest bond (to Pd)", "isotope": "27Al", "quadrupole_coupling_size_MHz": 2.77, "highest_NQR_line_MHz": 0.766}}}, "ground_state": {"method": "r²SCAN", "program": "our DFT code", "energy_above_hull_meV_per_atom": 15, "magnetic_order": "none"}, "notes_on_the_results": {"notes": ["By Löwdin's projections, Al1's p orbital along the axis of Vzz holds 0.64 electrons, and the two across it 0.71 each on average; Al2's p orbital along the axis of Vzz holds 0.71 electrons, and the two across it 0.74 each on average. These counts move charge from anions to cations, so they compare only between sites with like neighbours, and to about 0.03 electron. In our tests an imbalance of under 0.2 electron followed the gradient poorly.", "At Sr and Pd, a coarser mesh of k-points may change the gradient by up to a quarter, or by 0.04 × 10²¹ V/m² where it is small."]}, "run_times": {"this_property": ["Our DFT code, r²SCAN single point with electric field gradients, 2 runs (22 atoms): 7 s (294 k-points) and 12 s (648 k-points) on 16 vCPUs (AMD EPYC).", "Our DFT code, r²SCAN single point (22 atoms, 294 k-points): 11 s on 16 vCPUs (AMD EPYC).", "Together these used 8.0 vCPU-minutes."]}}